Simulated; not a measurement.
{"formula": "BaB4O7", "space_group": "Pnma", "property": "band gap under pressure", "method": {"name": "r²SCAN, from cells of slightly less and more volume with the shape and atoms relaxed, at 0 K", "program": "dft", "known_error": "In our tests of r²SCAN on nine mostly stiff crystals without moments, the gap's dE/d ln V was on average 1.0 eV from the measured one and its dE/dP 7 meV per GPa, though a soft crystal's error per GPa can be many times that."}, "notes": ["The remaining notes are on the crystal's structure and ground state.", "The measured crystal that matches it was made under high pressure, and may be only metastable at normal pressure.", "The gap in r²SCAN is typically 20 to 30% too narrow, by our tests."], "values": {"gap_slope_with_pressure_meV_per_GPa": 28.0, "gap_slope_with_log_volume_eV": -4.87, "least_direct_gap_slope_with_log_volume_eV": -5.02, "hydrostatic_bulk_modulus_GPa": 174}, "structure": {"cell": {"a": 9.014, "b": 10.997, "c": 4.306}, "sites": [["Ba", "4c", 0.1473, 0.25, 0.2297], ["B", "8d", 0.0894, 0.6264, 0.2062], ["B", "8d", 0.1578, 0.0005, 0.7216], ["O", "4c", 0.3665, 0.25, 0.7861], ["O", "8d", 0.0634, 0.1045, 0.7041], ["O", "8d", 0.1089, 0.6059, 0.8748], ["O", "8d", 0.1957, 0.538, 0.3777]], "relaxed_in": "r²SCAN", "starting_structure": "a measured one from the Crystallography Open Database"}, "ground_state": {"method": "r²SCAN", "program": "dft", "energy_above_hull_meV_per_atom": 0, "band_gap_eV": 7.2, "magnetic_order": "none"}, "notes_on_the_results": {"notes": ["With 2% less and more volume (steps of 0.02 in ln V), and the shape and atoms relaxed, the pressure changes by +3.60 and −3.36 GPa, which is a bulk modulus of 174 GPa. Each 1% of volume changes a by 0.30%, b by 0.36% and c by 0.34%.", "The r²SCAN gap changes by +98 meV when squeezed and by −97 meV when stretched, so dE/d ln V is −4.87 eV and dE/dP is 28.0 meV per GPa.", "The least direct gap changes by +101 meV when squeezed and by −100 meV when stretched, so its dE/d ln V is −5.02 eV and its dE/dP is 28.9 meV per GPa."]}, "run_times": {"this_property": ["r²SCAN relaxation in a fixed cell, 6 runs (48 atoms, 96 k-points): from 20 s (1 step) to 41 s (5 steps) on 16 vCPUs (AMD EPYC), summing to 3.2 min.", "r²SCAN single point with band energies, 3 runs (48 atoms, 24 k-points): from 12 s (bands at 25 k-points) to 24 s (bands at 40 k-points) on 16 vCPUs (AMD EPYC), summing to 49 s.", "Together these used 65 vCPU-minutes."]}}